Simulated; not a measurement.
{"guest": "Mg", "face": "Ti₅Si₃(0001)", "about": "Mg in place of Ti, from the face inwards. That bears on whether it gathers at the face of a growing film of Ti5Si3, or is buried in it. The face was cut from the crystal with a = 7.44, c = 5.10 Å, with Si and Ti outermost. In r²SCAN+rVV10 a thinner clean slab has a lower magnetic state, which isn't used.", "method": "Plane-wave PAW DFT in VASP 6.6.1, with its usual datasets at 450 eV. rev-vdW-DF2 made the structures, from the proposals of the learned potential PET-MAD. RPBE, BEEF-vdW and r²SCAN+rVV10 are single points on those, with all lengths scaled to each one's own lattice. The face is an ideal one, in a small cell with no other defect, and energies are electronic unless they say otherwise. The slab is Ti28Si18, 12.8 Å thick with its lowest 16 atoms held, in a cell of 0.48 nm² by 26.3 Å. Its k-mesh is 3×3 for structures and 5×5 for energies, which are extrapolated from a Gaussian smearing of 0.2 eV, and have a dipole correction. The slab's runs have no spin, and each state was tested for a magnet from one start in rev-vdW-DF2. Against rev-vdW-DF2's, lengths are +1.1% in RPBE, +0.2% in BEEF-vdW, +0.0% in r²SCAN+rVV10. The guest is counted from solid Mg, and the atom that it replaces from solid Ti, which needn't be in equilibrium with this compound.", "search": "One Ti atom was replaced in each of 4 of its planes, which belong to 2 unlike sublattices. Energies are compared within each. At each site, PET-MAD relaxed 32 starts up to 1.5 Å off the site, and DFT the lowest one or two that stayed within 2.4 Å of it and left the other atoms on theirs. Any structure in which whole planes of the film had slid was set aside, even if lower, since these values are for the unfaulted film. The guest may be lower between the atoms, on top of the face, or where a neighbour has filled the site, none of which is sought here, and nor is any barrier.", "known_errors": ["Our check against measurements, mostly quoted ones, had only lone atoms in pure metals, with no halogen and only two on a lattice site. It added the interstitials' zero-point energies. For the deepest H's energy against the enthalpy of solution in the bulk, in 14 cases (H), rev-vdW-DF2 was off by a mean 0.11 eV (24% of their mean size), and by 21% in the changes between them, which met our mark. The first figure is 42% in RPBE, 52% in BEEF-vdW and 23% in r²SCAN+rVV10. For the face's state against the deepest, beside the enthalpy of segregation, in 15 cases (C, S, Si and H), rev-vdW-DF2 was off by a mean 0.29 eV (23% of their mean size), and by 56% in the changes between them, which missed our mark. The first figure is 25% in RPBE, 25% in BEEF-vdW and 30% in r²SCAN+rVV10. Those on a lattice site were off by 0.70 eV (50%) and 0.75 eV (79%), against measurements that we had marked beforehand as weak.", "In random samples, the differences between a case's states and tops moved by a mean 0.01 eV (1% of their mean size) and at most 0.10 eV, in 174 cases, with two more k-points each way in rev-vdW-DF2. Lone atoms' formation energies then moved by a mean 0.01 eV (1% of their mean size) and at most 0.14 eV, in 171 cases. The Bader charges' grid wasn't tested.", "Our DFT code, a second code with its own datasets, differed on the energies between states and tops by a mean 0.02 eV (1% of their mean size) and at most 0.14 eV, in 122 cases, and in r²SCAN+rVV10 by a mean 0.02 eV (1% of their mean size) and at most 0.15 eV, in 122 cases. It didn't repeat the formation energies.", "On lattice sites, a larger slab moved those differences in rev-vdW-DF2 by a mean 0.11 eV (13% of their mean size) and at most 0.53 eV, in 18 cases, and the formation energies by a mean 0.09 eV (5% of their mean size) and at most 0.59 eV, in 20 cases.", "Between the atoms, a larger slab moved those differences in rev-vdW-DF2 by a mean 0.08 eV (4% of their mean size) and at most 0.37 eV, in 9 cases, and the formation energies by a mean 0.05 eV (4% of their mean size) and at most 0.20 eV, in 9 cases.", "With three times the starts, on the same potential, 1 of 119 states and 1 of 15 tops were new or over 0.05 eV lower."], "sites": [{"site_under_the_outermost_atoms_Å": 0.2, "sublattice": "A", "the_guest_lies": "in the site", "formation_energy_eV": {"rev-vdW-DF2": 0.22, "RPBE": 0.34, "BEEF-vdW": 0.31, "r²SCAN+rVV10": 0.3, "range": "0.12 eV, 41% of their mean size", "signs": "agree"}, "energy_over_that_at_5.1_Å_eV": {"rev-vdW-DF2": -1.13, "RPBE": -1.0, "BEEF-vdW": -1.08, "r²SCAN+rVV10": -1.17, "range": "0.17 eV, 16% of their mean size", "signs": "agree"}, "in_rev-vdW-DF2": {"move_off_the_site_Å": 0.24, "height_over_the_clean_face's_outermost_atoms_Å": 0.04, "nearest_neighbours_Å": {"Si": [2.64, 2.64, 2.87, 2.9], "Ti": [3.06, 3.06, 3.15, 3.15]}, "bader_charge_e": 1.35, "largest_move_of_a_film_atom_Å": 0.16, "it_and_its_neighbours_Å": "Mg 0.00 0.00 0.04; Si -0.33 -2.62 -0.08; Si -0.33 2.62 -0.08; Si 2.87 0.00 0.05; Si 1.12 0.00 -2.64; Ti 1.92 -2.07 -1.13; Ti 1.92 2.07 -1.13; Ti -2.70 -1.61 -0.22; Ti -2.70 1.61 -0.22"}}, {"site_under_the_outermost_atoms_Å": 1.1, "sublattice": "B", "the_guest_lies": "in the site", "formation_energy_eV": {"rev-vdW-DF2": 1.53, "RPBE": 1.57, "BEEF-vdW": 1.59, "r²SCAN+rVV10": 1.66, "range": "0.13 eV, 8% of their mean size", "signs": "agree"}, "energy_over_that_at_3.8_Å_eV": {"rev-vdW-DF2": -0.07, "RPBE": -0.04, "BEEF-vdW": -0.06, "r²SCAN+rVV10": -0.02, "range": "0.05 eV, of values near zero", "signs": "too near zero to tell"}, "in_rev-vdW-DF2": {"move_off_the_site_Å": 0.14, "height_over_the_clean_face's_outermost_atoms_Å": -0.99, "nearest_neighbours_Å": {"Si": [2.61, 2.61, 2.61, 2.82, 2.82, 2.82], "Ti": [2.83, 2.95, 2.95, 2.95]}, "bader_charge_e": 1.48, "largest_move_of_a_film_atom_Å": 0.11, "it_and_its_neighbours_Å": "Mg 0.00 0.00 -0.99; Si -2.36 -0.38 0.06; Si 1.51 -1.86 0.06; Si 0.85 2.24 0.06; Si -1.49 -1.77 -2.60; Si -0.79 2.17 -2.60; Si 2.28 -0.40 -2.60; Ti 0.00 0.00 -3.82; Ti 2.79 0.54 -0.19; Ti -1.86 2.14 -0.19; Ti -0.93 -2.68 -0.19"}}, {"site_under_the_outermost_atoms_Å": 3.8, "sublattice": "B", "the_guest_lies": "in the site", "formation_energy_eV": {"rev-vdW-DF2": 1.6, "RPBE": 1.61, "BEEF-vdW": 1.64, "r²SCAN+rVV10": 1.69, "range": "0.09 eV, 6% of their mean size", "signs": "agree"}, "in_rev-vdW-DF2": {"move_off_the_site_Å": 0.07, "height_over_the_clean_face's_outermost_atoms_Å": -3.78, "nearest_neighbours_Å": {"Ti": [2.63, 2.71, 3.13, 3.13, 3.13, 3.15, 3.15, 3.15], "Si": [2.64, 2.64, 2.64, 2.68, 2.68, 2.68]}, "bader_charge_e": 1.49, "largest_move_of_a_film_atom_Å": 0.07, "it_and_its_neighbours_Å": "Mg 0.00 0.00 -3.78; Ti 0.00 0.00 -6.41; Si -1.50 -1.77 -2.53; Si -0.78 2.19 -2.53; Si 2.28 -0.42 -2.53; Si 1.47 -1.78 -5.14; Si 0.81 2.17 -5.14; Si -2.28 -0.38 -5.14; Ti 0.00 0.00 -1.07; Ti 0.91 -2.73 -2.55; Ti 1.91 2.15 -2.55; Ti -2.82 0.58 -2.55; Ti -0.93 -2.70 -5.11; Ti 2.80 0.55 -5.11; Ti -1.88 2.15 -5.11"}}, {"site_under_the_outermost_atoms_Å": 5.1, "sublattice": "A", "the_guest_lies": "in the site", "formation_energy_eV": {"rev-vdW-DF2": 1.35, "RPBE": 1.34, "BEEF-vdW": 1.39, "r²SCAN+rVV10": 1.47, "range": "0.13 eV, 9% of their mean size", "signs": "agree"}, "in_rev-vdW-DF2": {"move_off_the_site_Å": 0.1, "height_over_the_clean_face's_outermost_atoms_Å": -5.09, "nearest_neighbours_Å": {"Si": [2.61, 2.61, 2.81, 2.88, 2.95], "Ti": [3.11, 3.11, 3.16, 3.16, 3.17, 3.17, 3.17, 3.17]}, "bader_charge_e": 1.43, "largest_move_of_a_film_atom_Å": 0.17, "it_and_its_neighbours_Å": "Mg 0.00 0.00 -5.09; Si -0.28 -2.60 -5.08; Si -0.28 2.60 -5.08; Si 2.81 0.00 -5.13; Si 1.18 0.00 -7.73; Si 1.23 0.00 -2.41; Ti -2.67 -1.60 -5.10; Ti -2.67 1.60 -5.10; Ti -0.82 1.59 -2.49; Ti -0.83 -1.59 -2.49; Ti 1.97 2.11 -3.80; Ti 1.97 -2.11 -3.80; Ti -0.83 -1.60 -7.70; Ti -0.83 1.60 -7.70"}}], "run_times": ["rev-vdW-DF2 single points on a crystal at several volumes in VASP, 3 runs (2 to 16 atoms): 495 to 1,258 s each on 16 vCPUs (AMD EPYC, Intel Xeon).", "RPBE single points on a crystal at several volumes in VASP, 3 runs (2 to 16 atoms): 32 to 595 s each on 16 vCPUs (AMD EPYC).", "BEEF-vdW single points on a crystal at several volumes in VASP, 3 runs (2 to 16 atoms): 449 to 1,285 s each on 16 vCPUs (AMD EPYC, Intel Xeon).", "r²SCAN+rVV10 single points on a crystal at several volumes in VASP, 3 runs (2 to 16 atoms): 160 to 1,272 s each on 16 vCPUs (AMD EPYC, Intel Xeon).", "a search with the learned potential PET-MAD, 5 runs (46 atoms): 33 to 54 s each on 16 vCPUs (AMD EPYC, Intel Xeon).", "rev-vdW-DF2 relaxation of a slab in VASP, with the learned potential PET-MAD choosing the steps, 6 runs (46 atoms): 500 to 848 s each on 16 vCPUs (AMD EPYC, Intel Xeon).", "rev-vdW-DF2 single point on a slab in VASP, with Bader's charges by critic2, 5 runs (46 atoms): 798 to 1,152 s each on 16 vCPUs (AMD EPYC, Intel Xeon).", "RPBE, BEEF-vdW and r²SCAN+rVV10 single points on a slab in VASP, 5 runs (46 atoms): 3,303 to 3,966 s each on 16 vCPUs (AMD EPYC, Intel Xeon).", "rev-vdW-DF2 test for spin in VASP, 5 runs (46 atoms): 1,623 to 6,400 s each on 16 vCPUs (AMD EPYC, Intel Xeon)."]}